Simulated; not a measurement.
{"formula": "Fr2YbAgBr6", "space_group": "Fm-3m", "property": "band gap", "method": {"name": "HSE06, without phonons or spin–orbit coupling", "program": "dft", "known_error": "We have no test on such magnets, and in our tests on 44 magnetic insulators of 3d metals HSE06 missed the measured gap by 0.7 eV on average."}, "notes": ["Whether the gap is direct is judged in the zone of the magnetic cell, which is twice as large as the crystal's primitive cell and folds its bands.", "HSE06 with spin–orbit coupling isn't set up here for magnets.", "Spin–orbit coupling, which is left out, splits a partly filled f shell, and may change this gap markedly.", "The remaining notes are on the crystal's structure and ground state.", "Nearly all the compounds of Fr from which the hull is built are copies of like elements' compounds, so a missing competing phase is likelier than usual.", "r²SCAN binds trivalent Yb too weakly, by about 0.6 eV for each Yb atom beyond its usual error, and divalent YbCl₂ by 0.4, in our tests against measurement. It also puts Yb's filled 4f levels too high, which narrows the gap of a compound of divalent Yb or closes it.", "r²SCAN+rVV10 can choose the wrong magnetic order, or give one to a crystal that really has none."], "caution": "The crystal's structure or ground state is in some doubt; see the notes after the results.", "structure": {"cell": {"a": 11.113}, "sites": [["Fr", "8c", 0.25, 0.25, 0.25], ["Ag", "4a", 0, 0, 0], ["Yb", "4b", 0.5, 0.5, 0.5], ["Br", "24e", 0.2521, 0, 0]], "relaxed_in": "r²SCAN+rVV10", "starting_structure": "a guess, made by putting other elements into another crystal's structure, with its cell estimated from like compounds, by learned potentials and a fit to DFT's volumes"}, "values": {"band_gap_eV": 2.03, "gap_type": "indirect, but nearly direct", "least_direct_gap_eV": 2.04, "band_gap_with_spin_orbit_eV": null, "sizes_of_the_largest_moments_within_atomic_spheres_μB": {"Yb": 0.97}}, "ground_state": {"method": "r²SCAN+rVV10", "program": "dft", "energy_above_hull_meV_per_atom": 0, "band_gap_eV": 0.06, "magnetic_order": "antiferromagnetic"}, "notes_on_the_results": {"notes": ["The remaining notes are on the crystal's structure and ground state.", "In its magnetic order, a distortion strains the crystal by up to 0.5% and shifts atoms by up to 0.02 Å, which is averaged out in the structure that is given."]}, "run_times": {"this_property": ["HSE06 single point with band energies, 2 runs (20 atoms, 16 k-points, bands at 3 k-points, spin-polarised): 14 to 15 min each on 32 vCPUs (Intel Xeon)."]}}